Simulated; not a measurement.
{"material": "amorphous Al₇₂La₂₈ oxide", "nominal_atomic_percent": {"Al": 28.8, "La": 11.2, "O": 60.0}, "how_its_cells_were_made": "The learned potential PET-MAD-S 1.6 cooled 6 melts of about 100 atoms (starting temperature 3600 to 3700 K) at 80 to 82 K/ps, with its pressure corrected to DFT's, to 45% of their starting temperature, and then to 300 K in a few ps. VASP, in r²SCAN+rVV10 without spin, then relaxed each glass's atoms and volume at 0 K. Springs kept the hot anions from pairing. So fast a quench leaves more disorder than a real glass has, and the composition may really crystallise or unmix.", "cell": "Number 5 of 6. One cell's values scatter about the glass's.", "atoms_in_the_cell": {"Al": 29, "La": 11, "O": 60}, "structure": {"method": "A learned potential's quench, last relaxed in r²SCAN+rVV10 by our DFT code.", "cubic_cell_side_angstrom": 10.894, "positions_angstrom": {"Al": [[6.71, 5.43, 9.1], [9.27, 10.17, 0.04], [3.21, 7.44, 2.74], [1.5, 2.87, 7.3], [5.16, 7.29, 0.27], [10.16, 1.73, 5.68], [2.44, 10.87, 8.01], [1.22, 9.41, 3.18], [10.47, 4.62, 6.72], [6.09, 4.59, 6.13], [7.05, 3.73, 3.5], [9.34, 3.78, 9.1], [8.87, 8.28, 2.82], [2.15, 0.7, 5.19], [1.86, 5.59, 4.95], [6.26, 6.83, 3.04], [10.41, 0.97, 8.54], [4.33, 4.55, 3.82], [0.38, 6.34, 2.55], [9.59, 10.78, 3.0], [2.07, 6.92, 0.03], [5.34, 2.49, 1.05], [10.18, 3.91, 3.79], [4.24, 1.39, 3.23], [1.22, 1.6, 2.35], [7.32, 7.75, 5.62], [0.48, 8.89, 9.27], [7.49, 1.0, 9.35], [9.13, 6.81, 7.75]], "La": [[4.05, 9.03, 5.41], [6.56, 10.31, 1.37], [2.94, 10.45, 0.42], [1.88, 3.77, 10.53], [6.16, 8.86, 8.51], [4.79, 2.27, 8.72], [0.17, 8.44, 6.0], [3.56, 5.95, 7.67], [9.22, 6.45, 0.05], [8.84, 2.81, 1.03], [7.13, 0.52, 5.47]], "O": [[7.81, 4.43, 10.11], [2.29, 7.08, 5.79], [9.0, 4.97, 7.84], [4.38, 4.53, 5.58], [1.25, 1.27, 8.38], [2.84, 3.41, 8.29], [5.92, 4.36, 7.9], [10.25, 9.12, 3.66], [5.32, 6.39, 9.68], [1.89, 1.7, 0.77], [10.5, 10.42, 9.7], [8.66, 4.18, 3.01], [6.55, 7.11, 1.34], [1.44, 4.45, 6.28], [4.28, 8.21, 7.54], [3.55, 7.0, 1.02], [1.4, 7.62, 3.13], [6.48, 1.68, 10.62], [1.02, 1.83, 5.83], [4.8, 7.67, 3.54], [0.03, 2.81, 2.63], [0.5, 10.88, 2.43], [6.76, 2.62, 2.16], [10.44, 6.34, 6.48], [6.61, 0.79, 7.86], [4.67, 0.86, 1.58], [2.94, 9.32, 2.53], [10.3, 4.13, 10.55], [0.95, 5.94, 0.96], [2.99, 5.64, 3.51], [6.36, 9.21, 5.96], [7.95, 9.94, 3.16], [4.36, 3.1, 2.85], [7.78, 10.29, 10.01], [10.81, 3.34, 8.0], [6.83, 3.25, 5.18], [9.08, 0.5, 1.3], [9.86, 3.47, 5.46], [8.67, 8.17, 6.67], [5.15, 0.41, 4.32], [6.56, 6.28, 6.14], [3.25, 0.41, 6.51], [3.68, 0.14, 9.21], [1.38, 9.44, 7.87], [4.3, 3.27, 10.78], [2.28, 5.95, 9.52], [7.65, 7.48, 3.91], [9.62, 6.73, 2.32], [9.63, 0.71, 6.99], [0.41, 5.25, 3.92], [2.51, 1.35, 3.6], [9.01, 8.75, 1.0], [9.04, 1.92, 9.36], [10.27, 7.58, 8.98], [5.16, 9.04, 10.82], [9.35, 1.04, 4.3], [7.71, 6.92, 8.92], [1.5, 8.56, 10.64], [1.65, 9.95, 4.85], [5.96, 5.13, 3.34]]}}, "density": {"method": "The volume that VASP's r²SCAN+rVV10 gave after the learned potential's quench.", "known_error": "It was 4% from the measured density (root mean square) in 45 oxide glasses and dense films.", "g_per_cm3": 4.2}, "thermal_conductivity": {"method": "Calculated by the harmonic theory of Allen and Feldman, in r²SCAN+rVV10 without spin, by our plane-wave PAW DFT code. That relaxed the cell's atoms again at its volume, to 0.003 eV/Å, and found its force constants by perturbation theory, at 500 eV and Γ. They were interpolated to 4×4×4 wavevectors, with the long-ranged forces of the Born charges. A mode's diffusivity sums its couplings to the others by the heat flux, and we gave that sum's delta function a Gaussian's standard deviation of 1.3 meV, which is four spacings of the lower half of the modes. The modes have Bose–Einstein statistics, and the structure is frozen at every temperature. Anharmonicity, the long free paths of sound waves, any electrons' heat and a film's interfaces are left out.", "known_error": "It usually reads low, and it failed its check on films. For about 55 bulk oxide glasses at room temperature, it gave a median 0.8 of the measured value, and 0.65 to 1.1 for eight in ten. About a quarter of those were measured as diffusivities, which we multiplied by our own heat capacities. For 19 oxide and nitride films the median was 0.8 too, but that range was 0.5 to 1.6, and it predicted the changes between one laboratory's films no better than assuming none. In–Zn and In–Ga–Zn oxides read 0.45 to 0.75, and no oxide of Hf or Zr could be checked. Other temperatures are nearly unchecked, and the cold values can be much lower still, as Si₃N₄'s was at 100 K.", "at_300_k_w_per_m_k": 0.955, "along_x_y_and_z_at_300_k_w_per_m_k": [0.967, 0.925, 0.974], "by_temperature_w_per_m_k": {"100 K": 0.406, "150 K": 0.608, "200 K": 0.761, "250 K": 0.873, "300 K": 0.955, "400 K": 1.06, "500 K": 1.12, "600 K": 1.16}}, "dielectric_response": {"method": "Perturbation theory in r²SCAN+rVV10 by our DFT code, on a shifted 2×2×2 mesh, with the ions' part from the harmonic modes at Γ. One soft mode can dominate that part in a cell.", "known_error": "These weren't themselves checked against measurements. In 356 oxide cells both constants were a median 2% above those of a method in VASP, whose static constant erred by about 25% against measured oxides. That one was 1.6 to 1.8 times too high for five of nine films with much La or Zr, and only 0.4 to 0.6 of the four highest measured constants, those of Nb₂O₅, SrTa₂O₆, LaLuO₃ and a bismuth borate.", "electronic_dielectric_constant": 3.19, "static_dielectric_constant": 13.2, "mean_born_charges_e": {"Al": 2.69, "La": 3.94, "O": -2.02}}, "run_times": ["r²SCAN+rVV10 relaxation, perturbation theory with a field and Allen–Feldman sums in our DFT code (100 atoms): 298 s on 16 vCPUs (AMD EPYC)."]}